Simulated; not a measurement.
{"series": "the step H in the O vacancy + H on a nearby anion → the vacancy + H₂, in a cell of charge +2, at the O vacancy of amorphous HfO₂ in a stack of amorphous HfO₂ on amorphous In₃GaZn₂O₈, by its depth at interface 1, amorphous In₃GaZn₂O₈ under amorphous HfO₂", "what_changes": "its depth, and with it the local bonds and strain, which differ from site to site", "about": "These values are gathered from the members' own records, and the series may have further members that aren't given here. A pair of members is compared in the methods that have both. The methods disagree on it if two put it in opposite orders, each by more than any stated margin, and it's otherwise too close to tell if one is within that margin. Signs are counted likewise. A percentage is null where the mean size is within the margin. Agreement between methods doesn't show that they're right.", "quantities": [{"quantity": "the barrier from the start, in eV", "methods_and_checks": ["Plane-wave PAW DFT, with waves that fade out about a cutoff of 510 eV and end at 561, the one k-point (¼, ¼, ¼) and 0.01 eV of Gaussian smearing. A learned potential proposed each route, and r²SCAN and HSE06 each relaxed its ends and its elastic band, unless a member's note says otherwise. The other hybrids are single points on HSE06's path, and the other functionals on r²SCAN's. Each member has its own lowest route, so the partner atoms can differ, as well as what the series changes. A route has a start and an end. Each is this route's own local minimum, with the reactants or the products side by side, and their lowest form can lie well under it. Against 10 measured activation energies of H₂'s reaction with dangling bonds and of the H's loss, with zero-point terms, HSE06 was 0.35 eV off on average (16% of their size). That missed our marks, but beat predicting no change between like cases. The others' mean misses were: HISS 0.36 eV (17%), r²SCAN 0.39 eV (18%). At the Si and Ge of a channel, its barriers counted from H₂ in the gas were on average 0.33 eV too low (21%), and its energies to free an H atom 0.48 eV too high (18%). Some of the measured barriers count from H₂ dissolved in the oxide, which could move that first error by 0.1 eV (6%) either way. Those are all in Si, SiGe, SiC or SiO₂, and no other material's, passivant's or step's energy was checked."], "members": [{"member": "at a depth of 0.1 Å (O113, which was bonded to two Hf and one Zn)", "note": "In r²SCAN another route's end, with the products placed otherwise, lies 0.22 eV under this one's, so the barrier from there is that much higher.", "HSE06": 0.57, "HISS": 0.61, "r²SCAN": 0.46}, {"member": "at a depth of 0.8 Å (O210, which was bonded to three Hf)", "note": "In HSE06 O201 has left its own site at the end, and lies 0.2 Å from the vacancy's. So the vacancy has moved, and the energies that use the end include that move. In HSE06 an atom over 5 Å away moves by over 0.4 Å between the ends, so the energies may include a change in the stack itself. In r²SCAN another route's start, with the reactants placed otherwise, lies 0.22 eV under this one's, so the barrier from there is that much higher. The two paths differ in whether In5–O260, In15–O250, Ga11–O257 and Zn42–O260 change, so some of the functionals' spread may come from that.", "HSE06": 0.09, "HISS": 0.02, "r²SCAN": 0.14}, {"member": "at a depth of 2.0 Å (O193, which was bonded to three Hf and one Zn)", "HSE06": 0.51, "HISS": 0.42, "r²SCAN": 0.47}, {"member": "at a depth of 5.1 Å (O221, which was bonded to two Hf)", "note": "In r²SCAN another route's start, with the reactants placed otherwise, lies 0.55 eV under this one's, so the barrier from there is that much higher.", "HSE06": 0.56, "HISS": 0.66, "r²SCAN": 0.48}], "agreement": {"margin": 0.05, "all methods": {"on_each_member's_sign": {"agree": 3, "disagree": 0, "too_close_to_tell": 1}, "on_each_pair's_order": {"agree": 3, "disagree": 0, "too_close_to_tell": 3}}, "HISS against HSE06": {"on_each_member's_sign": {"agree": 3, "disagree": 0, "too_close_to_tell": 1}, "on_each_pair's_order": {"agree": 4, "disagree": 0, "too_close_to_tell": 2}, "mean_difference": -0.005, "mean_absolute_difference_as_percent_of_the_mean_size": 17.3, "mean_absolute_difference_in_changes_between_members_as_percent_of_their_mean_size": 45.6}, "r²SCAN against HSE06": {"on_each_member's_sign": {"agree": 4, "disagree": 0}, "on_each_pair's_order": {"agree": 3, "disagree": 0, "too_close_to_tell": 3}, "mean_difference": -0.045, "mean_absolute_difference_as_percent_of_the_mean_size": 16.2, "mean_absolute_difference_in_changes_between_members_as_percent_of_their_mean_size": 34.9}}}, {"quantity": "the reverse barrier, in eV", "methods_and_checks": ["Plane-wave PAW DFT, with waves that fade out about a cutoff of 510 eV and end at 561, the one k-point (¼, ¼, ¼) and 0.01 eV of Gaussian smearing. A learned potential proposed each route, and r²SCAN and HSE06 each relaxed its ends and its elastic band, unless a member's note says otherwise. The other hybrids are single points on HSE06's path, and the other functionals on r²SCAN's. Each member has its own lowest route, so the partner atoms can differ, as well as what the series changes. A route has a start and an end. Each is this route's own local minimum, with the reactants or the products side by side, and their lowest form can lie well under it. Against 10 measured activation energies of H₂'s reaction with dangling bonds and of the H's loss, with zero-point terms, HSE06 was 0.35 eV off on average (16% of their size). That missed our marks, but beat predicting no change between like cases. The others' mean misses were: HISS 0.36 eV (17%), r²SCAN 0.39 eV (18%). At the Si and Ge of a channel, its barriers counted from H₂ in the gas were on average 0.33 eV too low (21%), and its energies to free an H atom 0.48 eV too high (18%). Some of the measured barriers count from H₂ dissolved in the oxide, which could move that first error by 0.1 eV (6%) either way. Those are all in Si, SiGe, SiC or SiO₂, and no other material's, passivant's or step's energy was checked."], "members": [{"member": "at a depth of 0.1 Å (O113, which was bonded to two Hf and one Zn)", "note": "In r²SCAN another route's end, with the products placed otherwise, lies 0.22 eV under this one's, so the barrier from there is that much higher.", "HSE06": 0.24, "HISS": 0.31, "r²SCAN": 0.23}, {"member": "at a depth of 0.8 Å (O210, which was bonded to three Hf)", "note": "In HSE06 O201 has left its own site at the end, and lies 0.2 Å from the vacancy's. So the vacancy has moved, and the energies that use the end include that move. In HSE06 an atom over 5 Å away moves by over 0.4 Å between the ends, so the energies may include a change in the stack itself. In r²SCAN another route's start, with the reactants placed otherwise, lies 0.22 eV under this one's, so the barrier from there is that much higher. The two paths differ in whether In5–O260, In15–O250, Ga11–O257 and Zn42–O260 change, so some of the functionals' spread may come from that.", "HSE06": 0.85, "HISS": 0.77, "r²SCAN": 1.01}, {"member": "at a depth of 2.0 Å (O193, which was bonded to three Hf and one Zn)", "HSE06": 0.26, "HISS": 0.26, "r²SCAN": 0.25}, {"member": "at a depth of 5.1 Å (O221, which was bonded to two Hf)", "note": "In r²SCAN another route's start, with the reactants placed otherwise, lies 0.55 eV under this one's, so the barrier from there is that much higher.", "HSE06": 0.55, "HISS": 0.61, "r²SCAN": 0.55}], "agreement": {"margin": 0.05, "all methods": {"on_each_member's_sign": {"agree": 4, "disagree": 0}, "on_each_pair's_order": {"agree": 5, "disagree": 0, "too_close_to_tell": 1}}, "HISS against HSE06": {"on_each_member's_sign": {"agree": 4, "disagree": 0}, "on_each_pair's_order": {"agree": 5, "disagree": 0, "too_close_to_tell": 1}, "mean_difference": 0.0125, "mean_absolute_difference_as_percent_of_the_mean_size": 11.1, "mean_absolute_difference_in_changes_between_members_as_percent_of_their_mean_size": 24.1}, "r²SCAN against HSE06": {"on_each_member's_sign": {"agree": 4, "disagree": 0}, "on_each_pair's_order": {"agree": 5, "disagree": 0, "too_close_to_tell": 1}, "mean_difference": 0.035, "mean_absolute_difference_as_percent_of_the_mean_size": 9.5, "mean_absolute_difference_in_changes_between_members_as_percent_of_their_mean_size": 24.5}}}, {"quantity": "the reaction energy, in eV", "methods_and_checks": ["Plane-wave PAW DFT, with waves that fade out about a cutoff of 510 eV and end at 561, the one k-point (¼, ¼, ¼) and 0.01 eV of Gaussian smearing. A learned potential proposed each route, and r²SCAN and HSE06 each relaxed its ends and its elastic band, unless a member's note says otherwise. The other hybrids are single points on HSE06's path, and the other functionals on r²SCAN's. Each member has its own lowest route, so the partner atoms can differ, as well as what the series changes. A route has a start and an end. Each is this route's own local minimum, with the reactants or the products side by side, and their lowest form can lie well under it. Against 10 measured activation energies of H₂'s reaction with dangling bonds and of the H's loss, with zero-point terms, HSE06 was 0.35 eV off on average (16% of their size). That missed our marks, but beat predicting no change between like cases. The others' mean misses were: HISS 0.36 eV (17%), r²SCAN 0.39 eV (18%). At the Si and Ge of a channel, its barriers counted from H₂ in the gas were on average 0.33 eV too low (21%), and its energies to free an H atom 0.48 eV too high (18%). Some of the measured barriers count from H₂ dissolved in the oxide, which could move that first error by 0.1 eV (6%) either way. Those are all in Si, SiGe, SiC or SiO₂, and no other material's, passivant's or step's energy was checked."], "members": [{"member": "at a depth of 0.1 Å (O113, which was bonded to two Hf and one Zn)", "note": "In r²SCAN another route's end, with the products placed otherwise, lies 0.22 eV under this one's, so the barrier from there is that much higher.", "HSE06": 0.33, "HISS": 0.3, "r²SCAN": 0.24}, {"member": "at a depth of 0.8 Å (O210, which was bonded to three Hf)", "note": "In HSE06 O201 has left its own site at the end, and lies 0.2 Å from the vacancy's. So the vacancy has moved, and the energies that use the end include that move. In HSE06 an atom over 5 Å away moves by over 0.4 Å between the ends, so the energies may include a change in the stack itself. In r²SCAN another route's start, with the reactants placed otherwise, lies 0.22 eV under this one's, so the barrier from there is that much higher. The two paths differ in whether In5–O260, In15–O250, Ga11–O257 and Zn42–O260 change, so some of the functionals' spread may come from that.", "HSE06": -0.76, "HISS": -0.75, "r²SCAN": -0.87}, {"member": "at a depth of 2.0 Å (O193, which was bonded to three Hf and one Zn)", "HSE06": 0.26, "HISS": 0.17, "r²SCAN": 0.22}, {"member": "at a depth of 5.1 Å (O221, which was bonded to two Hf)", "note": "In r²SCAN another route's start, with the reactants placed otherwise, lies 0.55 eV under this one's, so the barrier from there is that much higher.", "HSE06": 0.02, "HISS": 0.05, "r²SCAN": -0.07}], "agreement": {"margin": 0.05, "all methods": {"on_each_member's_sign": {"agree": 3, "disagree": 0, "too_close_to_tell": 1}, "on_each_pair's_order": {"agree": 5, "disagree": 0, "too_close_to_tell": 1}}, "HISS against HSE06": {"on_each_member's_sign": {"agree": 3, "disagree": 0, "too_close_to_tell": 1}, "on_each_pair's_order": {"agree": 6, "disagree": 0}, "mean_difference": -0.02, "mean_absolute_difference_as_percent_of_the_mean_size": 11.7, "mean_absolute_difference_in_changes_between_members_as_percent_of_their_mean_size": 11.4}, "r²SCAN against HSE06": {"on_each_member's_sign": {"agree": 3, "disagree": 0, "too_close_to_tell": 1}, "on_each_pair's_order": {"agree": 5, "disagree": 0, "too_close_to_tell": 1}, "mean_difference": -0.0825, "mean_absolute_difference_as_percent_of_the_mean_size": 24.1, "mean_absolute_difference_in_changes_between_members_as_percent_of_their_mean_size": 6.0}}}]}